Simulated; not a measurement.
{"formula": "PtSb", "space_group": "P6_3/mmc", "property": "electric field gradients and quadrupole couplings", "method": {"name": "r²SCAN", "program": "dft", "known_error": "In our tests on 74 crystals, 83 quadrupole couplings of various elements lay typically 10% from the measured ones, and within 25% four times in five, though small ones can be far off."}, "notes": ["The gradients are for atoms at rest. Vzz is the tensor's principal value of largest size. A coupling is the size of eQVzz/h, for the isotope's tabulated quadrupole moment Q (Stone, IAEA, INDC(NDS)-0833, 2021).", "Spin–orbit coupling is left out, which can move the gradients at and beside Pt and Sb. In our tests it moved some heavy elements' by next to nothing, and Bi's in Bi₂Se₃ by over half."], "structure": {"cell": {"a": 4.179, "c": 5.528}, "sites": [["Pt", "2a", 0, 0, 0], ["Sb", "2c", "1/3", "2/3", 0.25]], "relaxed_in": "r²SCAN", "starting_structure": "a measured one from the Crystallography Open Database"}, "values": {"sites": {"Pt": {"Vzz_1e21_V_per_m2": null}, "Sb": {"Vzz_1e21_V_per_m2": 1.41, "asymmetry": 0.0, "Vzz_axis": "along c", "isotope": "121Sb", "quadrupole_coupling_size_MHz": 18.5, "highest_NQR_line_MHz": 5.55}}}, "ground_state": {"method": "r²SCAN", "program": "dft", "energy_above_hull_meV_per_atom": 12, "magnetic_order": "none"}, "notes_on_the_results": {"notes": ["In 10²¹ V/m², Vzz comes out as −6.95 (asymmetry 0.00) at Pt. That isn't given as a value, since it's what is left of large parts that cancel, on which our codes have disagreed.", "By Löwdin's projections, Sb's p orbital along the axis of Vzz holds 1.07 electrons, and the two across it 1.08 each on average. These counts move charge from anions to cations, so they compare only between sites with like neighbours, and to about 0.03 electron. So small an imbalance says little about the gradient."]}, "run_times": {"this_property": ["r²SCAN single point with electric field gradients (4 atoms, 14,580 k-points): 13 s on 16 vCPUs (Intel Xeon).", "r²SCAN single point with electric field gradients (4 atoms, 6,000 k-points): 11 s on 4 vCPUs (AMD EPYC).", "r²SCAN single point (4 atoms, 3,072 k-points): 11 s on 4 vCPUs (AMD EPYC).", "Together these used 4.9 vCPU-minutes."]}}